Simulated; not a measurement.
{"property": "migration barrier of a dopant or an impurity", "host": "SnO", "host_structure": "tetragonal", "guest": "F", "defect": "interstitial F", "charge": -1, "unpaired_electrons": 0, "choice_of_charge": "A rough first look in r²SCAN tried the charges +1 and −1. This one was taken as the lowest of those over part of the gap. It needn't be the stable one at a given Fermi level.", "definition": "The highest point of the lowest path that was found on which the guest can travel without end in at least one direction, counted from the defect's lowest form (a form is a relaxed local minimum), at a fixed charge and spin. As for diffusion in equilibrium, the path needn't pass through that form, though a guest that starts there has to get out of it first. The guest may take a host atom's site while that atom stays beside it (within 3.3 Å for the lowest form, unless the path has a lower one, and about 4.7 Å on the way, or 0.3 Å more in the larger cell). It leaves out the energy to form the defect, and any trapping at others.", "method": "Plane-wave PAW DFT in our DFT code, on the host's r²SCAN lattice, with the supercell fixed and all atoms free. Forms were relaxed from many starts and joined by climbing-image elastic bands, in r²SCAN at 420 eV, in 64 sites with one mean-value k-point. The search then went on from its low forms and hops in 216 sites with one mean-value k-point. In all it took 85 relaxations and 55 bands in r²SCAN. r²SCAN's barrier is from single points on the deciding structures, at 520 eV with 2×2×2 k-points. HSE06's adds to each of those the change from r²SCAN to HSE06 in the 64-site cell, where both relaxed the forms and the bands. HSE06 had no search of its own. The barrier has no spin polarisation. Single points at 420 eV, with the searches' k-points, then tested the lowest form and the highest saddle against r²SCAN's triplet and, if that lay under 2.5 eV above, against a start with opposite spins. Warnings about magnetism can come from those. A charged cell has a uniform background, and no correction, which would nearly cancel in a barrier. There is no zero-point, thermal, spin–orbit or added dispersion term.", "known_errors": "Against measured barriers of interstitials, r²SCAN missed 13 in covalent semiconductors, mostly silicon, by 0.11 eV on average (at worst 0.75 too low); 5 of H, Li and He in TiO₂, SnO₂ and In₂O₃ by 0.42 eV on average (at worst 1.15 too low); and 10 loosely measured ones, most in nitrides, by 0.43 eV on average (at worst 1.15 too low). HSE06 did about as well. None was of a halogen or in HfO₂, ZrO₂ or Al₂O₃, and a measured barrier can include trapping or be along a harder direction. The search can miss a lower form or path. A second one, with other random starts and twice the effort, moved 3 of 97 barriers by over 0.1 eV. VASP, on the same structures, came within 0.02 eV of 18 r²SCAN barriers of closed-shell defects in hosts with a gap, on average, and 0.11 at worst.", "migration_barrier_eV": {"r2SCAN": 0.17, "HSE06": 0.12}, "r2SCAN_barrier_is_for_travel": "within the (0 0 1) plane", "directions": {"about": "These are r²SCAN's as relaxed, and those by extent count from form A. Directions and planes are in the conventional cell, and stand for their equivalents, which together may span more dimensions than one path does. All but the lowest had a lighter search, and so are upper bounds.", "r2SCAN_barriers_by_extent_of_travel_eV": {"within the (0 0 1) plane": 0.17, "in all three dimensions": 1.25}}, "path": {"about": "Structures and energies here are r²SCAN's as relaxed, before the final single points, and energies count from form A. A letter stands for all of a form's copies by symmetry, and a hop may be taken either way. Up to five of the lowest forms are listed, with those on the path. Other atoms than those named may lie well off their sites.", "forms": {"A": {"r2SCAN_energy_eV": 0.0, "is": "F between the sites. Nearest to the guest are 6 Sn at 2.45 to 2.73 Å and 4 O at 2.48 Å."}}, "hops": [{"hop": 1, "between": ["A", "A"], "largest_moves": "F by 3.6 Å", "r2SCAN_energies_along_it_eV": [0.0, 0.07, 0.12, 0.17, 0.16, 0.12, 0.05, 0.0], "is_the_highest": true}], "a_sequence_of_hops_that_repeats": [1], "at_the_highest_saddle": "Nearest to the guest are 2 Sn at 2.17 Å."}, "r2SCAN_as_relaxed_by_sites_in_the_supercell_eV": {"64": 0.11, "216": 0.17, "64, for the larger cell's form and saddle": 0.11}, "structures": {"about": "The cells are the host's r²SCAN ones. The atoms are those within 4.5 Å of the guest, in Å from it, as r²SCAN relaxed them. The saddle needn't lie beside the lowest form.", "space_group": "P4/nmm (129)", "conventional_cell_ang": [[3.808, 0.0, 0.0], [0.0, 3.808, 0.0], [0.0, 0.0, 4.94]], "supercell_ang": [[-11.423, 11.423, 0.0], [-11.423, -11.423, 0.0], [11.423, 0.0, 14.819]], "lowest_form": ["F 0.00 0.00 0.00", "Sn 0.00 0.00 -2.45", "O 0.00 -2.00 -1.46", "O -2.00 0.00 -1.46", "O 2.01 0.00 -1.46", "O 0.00 2.01 -1.46", "Sn -1.85 -1.85 -0.23", "Sn 1.85 -1.84 -0.23", "Sn -1.85 1.85 -0.24", "Sn 1.85 1.85 -0.24", "Sn 0.00 0.00 2.73", "O 0.00 -1.93 3.87", "O -1.94 0.00 3.87", "O 1.94 0.01 3.87", "O 0.00 1.95 3.87", "O -3.84 -1.91 -1.36", "O 1.92 -3.84 -1.36", "O -1.91 -3.84 -1.36"], "highest_saddle": ["F 0.00 0.00 0.00", "Sn -1.14 -1.13 -1.45", "Sn 1.13 1.14 1.46", "O 0.83 -1.08 -2.49", "O 1.08 -0.83 2.49", "O -1.09 0.84 -2.48", "O -0.85 1.09 2.49", "Sn 2.77 -1.00 -1.32", "Sn 1.00 -2.77 1.32", "Sn -1.01 2.78 -1.32", "Sn -2.78 1.00 1.32", "Sn 0.85 0.86 -3.60", "Sn -0.86 -0.85 3.61", "O 2.76 0.87 -2.49", "O -0.87 -2.76 2.49", "O 0.86 2.77 -2.48", "O -2.77 -0.86 2.49", "Sn 2.79 2.80 -1.32", "Sn -2.80 -2.79 1.32", "O -1.05 -3.05 -2.84", "O 3.05 1.05 2.85", "O 1.04 3.06 2.85", "O -3.06 -1.04 -2.84"]}, "warnings_in_any_run_including_those_set_aside": {"cutoff_below_recommended": "The cutoff of 420 eV is below the recommended 500 eV.", "barrier_in_doubt": "The path is highest at an end point, so it has no barrier, to the accuracy of force_tolerance.", "neb_end_point": "The first end point is at least 0.061 eV higher than another geometry on the same side of the energy maximum, so the barrier from this end point is underestimated.", "lost_moment": "An atom or the cell lost its initial magnetic moment."}, "run_times": ["a first look at one charge, with several r²SCAN relaxations side by side, in our DFT code (65 atoms): 174 s on 16 vCPUs (AMD EPYC).", "a stretch of the search, which is many r²SCAN relaxations and elastic bands, in our DFT code, 4 runs (65 to 217 atoms): 941 to 7,021 s each on 16 vCPUs (AMD EPYC).", "r²SCAN single point, in our DFT code, 2 runs (65 atoms): 16 to 21 s each on 16 vCPUs (AMD EPYC).", "r²SCAN single point, at the higher cutoff and on the finer mesh, in our DFT code, 2 runs (217 atoms): 342 to 389 s each on 16 vCPUs (AMD EPYC).", "relaxations in r²SCAN and then in HSE06, in our DFT code (65 atoms): 71 s on 16 vCPUs (AMD EPYC).", "elastic bands in r²SCAN and then in HSE06, with their ends' relaxations, in our DFT code (65 atoms): 474 s on 16 vCPUs (AMD EPYC).", "HSE06 single point, in our DFT code (65 atoms): 51 s on 16 vCPUs (AMD EPYC).", "r²SCAN single points that test a closed shell against spin-polarised states, in our DFT code (217 atoms): 471 s on 16 vCPUs (AMD EPYC).", "r²SCAN and HSE06 single points that test a closed shell against spin-polarised states, in our DFT code, 2 runs (65 atoms): 339 to 380 s each on 16 vCPUs (AMD EPYC)."]}